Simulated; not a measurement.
{"formula": "GeSe2", "space_group": "I-42d", "property": "a dopant's or impurity's charge states, levels and formation energy", "of": {"defect": "Ta on Ge's site"}, "series": ["Guests on Ge's site in GeSe2 (I-42d)", "Ta on Ge's site in different crystals"], "results": {"r²SCAN+rVV10": {"method": {"name": "r²SCAN+rVV10 supercell at one k-point, searched from several starting structures in PBEsol, corrected for its size, and set against HSE06's band edges, with the energies of the states that are stable or nearly so from a larger supercell of 96 atoms", "program": "VASP 6.6.1 for the supercells and the alignment of the band edges, and our DFT code for the host's permittivities, gap in HSE06 and competing phases, with our own scripts for the search, the relaxations and the size correction", "known_error": "As it's run here, against 33 measured levels of 4d and 5d metals on a site (21 in Si or Ge), this method was 0.18 eV off on average, or 14% of the gap (35% at worst), and mostly too high, where guessing mid-gap is 26% off. Any that it didn't find in the gap (5) count as at its edge. That passed our mark. As it's run here, 16 levels of single donors were 0.12 eV from measured ones on average, or 39% of their mean depth. It gave no value for 4 more, which may be the harder ones. The tests of the method as it's run here weren't blind: the calculation, and our rules for which values count, were refined after results on those cases had been seen, though nothing was fitted to them. With earlier builds and no larger supercell, a blind test missed our pass mark on 20 donors, whose depths were 0.15 eV from measured ones on average (75% of the mean depth). Formation energies were checked only for 8 interstitial 3d metals in Si, and were 0.43 eV (16%) from measured ones on average, and mostly too low.", "formation_energies": "They are VASP's, all raised by 0.02 eV, which is our DFT code's difference from it on single points at a charge of 0, each with its own elements. That is because VASP's PAW files here are lighter."}, "values": {"host_band_gap_in_HSE06_eV": 2.38, "stable_charges": [1, 0, -1, -2], "transition_levels": [{"charges": "+1/0", "above_valence_band_eV": 1.09, "below_conduction_band_eV": 1.28}, {"charges": "0/-1", "above_valence_band_eV": 1.59, "below_conduction_band_eV": 0.79}, {"charges": "-1/-2", "above_valence_band_eV": 1.81, "below_conduction_band_eV": 0.56}], "formation_energy_with_fermi_level_at_valence_band_top_eV": {"+1": 0.45, "0": 1.54, "-1": 3.13, "-2": 4.95, "-3": 7.49, "-4": 10.02, "-5": 12.61}, "formation_energy_with_fermi_level_in_mid_gap_eV": 1.54, "growth_for_these_energies": {"favours_the_defect": "most", "chemical_potentials_from_elements_at_0_K_eV": {"Ta": -1.97, "Ge": -0.06}, "in_equilibrium_with": ["solid TaSe₂ from the Materials Project"]}, "unpaired_electrons": {"+1": 0, "0": 1, "-1": 0, "-2": 1}, "capture_of_a_carrier": {"charge_before": 1, "captures": "electron", "zero_phonon_line_eV": 1.28, "relaxation_energy_eV": 0.14, "mean_phonon_energy_meV": null, "huang_rhys_factor": null, "classical_barrier_to_nonradiative_capture_eV": null, "emission_peak_if_radiative_eV": 1.14, "emission_width_at_300_K_eV": 0.2}}, "bader_charges": {"method": "Bader's partition of r²SCAN+rVV10's density in our DFT code, on VASP's structures and spins, in units of e. They are usually much smaller than formal charges.", "by_the_cell's_charge": {"+1": {"guest": 1.84, "atom_that_it_replaces": 1.01, "nearest_neighbours": [{"element": "Se", "count": 4, "mean_charge": -0.63, "in_the_perfect_crystal": -0.5}]}, "0": {"guest": 1.71, "atom_that_it_replaces": 1.01, "nearest_neighbours": [{"element": "Se", "count": 4, "mean_charge": -0.66, "in_the_perfect_crystal": -0.5}]}, "−1": {"guest": 1.85, "atom_that_it_replaces": 1.01, "nearest_neighbours": [{"element": "Se", "count": 5, "mean_charge": -0.65, "in_the_perfect_crystal": -0.5}]}, "−2": {"guest": 1.73, "atom_that_it_replaces": 1.01, "nearest_neighbours": [{"element": "Se", "count": 5, "mean_charge": -0.67, "in_the_perfect_crystal": -0.5}]}}}, "second_code": {"method": "Our DFT code repeated the stable states in r²SCAN+rVV10 as single points on VASP's structures and spins, with its own PAW files and its own energies of the elements. It then searched each for a lower electronic state, with the spin free and the atoms held. The structures, the band edges, any change in a larger supercell and any hydrogen-like estimate are taken from the first calculation, so those aren't checked.", "levels_above_valence_band": {"(+1/0)": {"VASP_eV": 1.09, "dft_eV": 1.09, "difference_as_percent_of_the_gap": -0.3}, "(0/−1)": {"VASP_eV": 1.59, "dft_eV": 1.57, "difference_as_percent_of_the_gap": -0.5}, "(−1/−2)": {"VASP_eV": 1.81, "dft_eV": 1.8, "difference_as_percent_of_the_gap": -0.6}}, "formation_energy_from_the_elements_in_mid_gap": {"VASP_eV": -0.38, "dft_eV": -0.36, "difference_as_percent": 5.5}, "search_by_charge": {"+1": "It found no state more than 0.05 eV lower.", "0": "It found no state more than 0.05 eV lower.", "−1": "It found no state more than 0.05 eV lower.", "−2": "It found no state more than 0.05 eV lower."}}, "g0w0": {"method": "Our DFT code ran G₀W₀ from r²SCAN, without spin–orbit coupling, on the host's own cell, with a k-mesh of 4×4×4, and on the defect's closed shells, with the supercell's 48 sites and one k-point. A closed shell's quasiparticle gives the level with the atoms held, and our own code corrects that for the cell's size, taking its charge as a point. VASP's energy of the relaxation that follows is added where an electron leaves, and subtracted where one arrives. A level that takes several electrons at once is the mean of its steps. These levels weren't converged in the cell's size or checked against measurements, and a d or f level can depend strongly on the functional from which G₀W₀ starts.", "host's_gap_eV": 2.7, "levels": {"(+1/0)": {"r²SCAN+rVV10's_level_as_percent_of_HSE06's_gap": 46, "G₀W₀'s_level_above_its_valence_band_eV": 1.28, "as_percent_of_its_gap": 48, "steps": [{"from_charge": 1, "to_charge": 0, "G₀W₀'s_level_with_the_atoms_held_eV": 1.44, "r²SCAN+rVV10's_relaxation_energy_eV": 0.14, "change_in_a_larger_supercell_eV": -0.01}]}, "(−1/−2)": {"r²SCAN+rVV10's_level_as_percent_of_HSE06's_gap": 76, "G₀W₀'s_level_above_its_valence_band_eV": 2.04, "as_percent_of_its_gap": 76, "steps": [{"from_charge": -1, "to_charge": -2, "G₀W₀'s_level_with_the_atoms_held_eV": 2.3, "r²SCAN+rVV10's_relaxation_energy_eV": 0.16, "change_in_a_larger_supercell_eV": -0.1}]}}}}, "HSE06": {"method": {"name": "HSE06 supercell at one k-point, with the atoms relaxed from where r²SCAN+rVV10 left them after a search in PBEsol, and corrected for its size, with r²SCAN+rVV10's changes of energy in a larger supercell of 96 atoms", "program": "Our DFT code, after the semilocal runs in VASP 6.6.1, with our own scripts for the search, the relaxations and the size correction", "known_error": "As it's run here, against 33 measured levels of 4d and 5d metals on a site (21 in Si or Ge), this method was 0.12 eV off on average, or 10% of the gap (32% at worst), and mostly too high, where guessing mid-gap is 26% off. Any that it didn't find in the gap (6) count as at its edge. That passed our mark. As it's run here, 19 levels of single donors were 0.10 eV from measured ones on average, or 32% of their mean depth. It gave no value for 1 more, which may be the harder ones. The tests of the method as it's run here weren't blind: the calculation, and our rules for which values count, were refined after results on those cases had been seen, though nothing was fitted to them. With an earlier build of VASP, no larger supercell and the atoms held, a blind test missed our pass mark on 20 donors, whose depths were 0.13 eV from measured ones on average (59% of the mean depth)."}, "values": {"host_band_gap_eV": 2.45, "stable_charges": [1, 0, -1, -2], "transition_levels": [{"charges": "+1/0", "above_valence_band_eV": 1.09, "below_conduction_band_eV": 1.36}, {"charges": "0/-1", "above_valence_band_eV": 1.7, "below_conduction_band_eV": 0.74}, {"charges": "-1/-2", "above_valence_band_eV": 1.85, "below_conduction_band_eV": 0.6}], "capture_of_a_carrier": {"charge_before": 1, "captures": "electron", "zero_phonon_line_eV": 1.36, "relaxation_energy_eV": 0.17, "mean_phonon_energy_meV": 28, "huang_rhys_factor": 6.1, "classical_barrier_to_nonradiative_capture_eV": 2.08, "emission_peak_if_radiative_eV": 1.19, "emission_width_at_300_K_eV": 0.23}}}, "DD-RSH-CAM": {"method": {"name": "DD-RSH-CAM supercell at one k-point, with the atoms relaxed from where r²SCAN+rVV10 left them after a search in PBEsol, and corrected for its size, with r²SCAN+rVV10's changes of energy in a larger supercell of 96 atoms", "program": "Our DFT code, after the semilocal runs in VASP 6.6.1, with our own scripts for the search, the relaxations and the size correction", "known_error": "As it's run here, against 31 measured levels of 4d and 5d metals on a site (21 in Si or Ge), this method was 0.17 eV off on average, or 13% of the gap (32% at worst), and mostly too high, where guessing mid-gap is 25% off. Any that it didn't find in the gap (6) count as at its edge. That passed our mark. It gave no value for 2 more. As it's run here, 20 levels of single donors were 0.15 eV from measured ones on average, or 50% of their mean depth, and mostly too deep. The tests of the method as it's run here weren't blind: the calculation, and our rules for which values count, were refined after results on those cases had been seen, though nothing was fitted to them. With an earlier build of VASP, no larger supercell and the atoms held, a blind test missed our pass mark on 17 donors, whose depths were 0.19 eV from measured ones on average (79% of the mean depth)."}, "values": {"host_band_gap_eV": 2.85, "stable_charges": [1, 0, -2], "further_charges_may_be_stable": true, "transition_levels": [{"charges": "+1/0", "above_valence_band_eV": 1.25, "below_conduction_band_eV": 1.61}, {"charges": "0/-2", "above_valence_band_eV": 2.03, "below_conduction_band_eV": 0.82}], "capture_of_a_carrier": {"charge_before": 1, "captures": "electron", "zero_phonon_line_eV": 1.61, "relaxation_energy_eV": 0.18, "mean_phonon_energy_meV": 29, "huang_rhys_factor": 6.2, "classical_barrier_to_nonradiative_capture_eV": 2.88, "emission_peak_if_radiative_eV": 1.43, "emission_width_at_300_K_eV": 0.24}}}}, "agreement": "The functionals r²SCAN+rVV10, HSE06 and DD-RSH-CAM agree that this defect can turn positive (a donor level) or negative (an acceptor level), but not on its charges: in r²SCAN+rVV10 and HSE06 it is stable at a charge of +1, 0, −1 and −2; in DD-RSH-CAM at +1, 0 and −2. A level counts here however deep it is, and needn't dope the crystal. Further charges may be stable in DD-RSH-CAM. Of the levels that can be compared, (+1/0) differs most: r²SCAN+rVV10, HSE06 and DD-RSH-CAM put it 46%, 44% and 44% of the way up their gaps, and differ by 2% of the gap. These results aren't independent: the hybrids start from r²SCAN+rVV10's structures and spins, or from each other's, and try no other charge, and r²SCAN+rVV10 takes HSE06's band edges.", "formation_energy_from_the_elements_in_mid_gap": {"about": "The guest comes from its element at 0 K, and any atom that it replaces returns to its own, so no compound limits their chemical potentials. The Fermi level is in the middle of HSE06's gap, and each method has its own lowest charge there. The elements have r²SCAN's structures and magnetic orders in each method, but for weak moments and moves worth under 0.05 eV, and any change that r²SCAN found in a larger supercell is added in each. Unless it's noted otherwise, the r²SCAN and rev-vdW-DF2 values are VASP's, shifted by our DFT code's difference from it on single points in r²SCAN. The HSE06 value comes from the same code and supercells as its levels, with no dispersion forces. The rev-vdW-DF2 value comes from single points in VASP on r²SCAN's structures and spins, at each charge within 0.5 eV of the lowest in r²SCAN. HSE06's and rev-vdW-DF2's formation energies haven't been checked against measurements. The charge in mid-gap is 0 in r²SCAN+rVV10, 0 in HSE06, +1 in rev-vdW-DF2. HSE06's value rests on elemental Ta, and a hybrid is poorly suited to a metal with partly filled d bands.", "r²SCAN+rVV10": {"program": "VASP, shifted towards our DFT code", "charge": 0, "energy_eV": -0.36}, "HSE06": {"program": "our DFT code", "charge": 0, "energy_eV": -0.32, "by_charge_with_fermi_level_at_valence_band_top_eV": {"+1": -1.41, "0": -0.32, "−1": 1.39, "−2": 3.23}}, "rev-vdW-DF2": {"program": "VASP, shifted towards our DFT code", "charge": 1, "energy_eV": -0.18}, "agreement": {"on_the_sign": "they agree", "spread_eV": 0.18, "spread_as_percent_of_the_mean_size": 63}}, "explaining_quantities": {"about": "These are for the first supercell, and the charges that came out stable, except those whose energy is only an estimate. Each functional relaxes from the last one's structure, and stops once it's predicted to gain under 8 meV more (16 in r²SCAN, after its first step), so distances may be a few hundredths of an Å off its own minimum, or still the last one's. One k-point can split bonds that should be equal, by as much as 6% for a soft centre in a narrow gap, and so a splitting of that size doesn't show a real distortion. A guest's move off its site may be false too. Orbitals are Kohn–Sham ones at the supercell's one k-point, which misses the band edges, and count from that functional's own valence-band top with no correction for the cell's charge, so they aren't transition levels. The nearest atoms needn't all be bonded.", "host_band_edges_on_r²SCAN+rVV10's_structure_with_the_mean_potentials_aligned": {"r²SCAN+rVV10": {"valence_band_top_eV": 0.0, "conduction_band_bottom_eV": 1.8}, "HSE06": {"valence_band_top_eV": -0.28, "conduction_band_bottom_eV": 2.09}}, "host_static_permittivity_in_r²SCAN_principal_values": [9.4, 9.4, 10.5], "r²SCAN+rVV10": {"moments_and_shares": "within VASP's atomic spheres", "nearest_atoms_of_the_replaced_atom_Å": {"Se": [2.37, 2.37, 2.37, 2.37]}, "by_charge": {"+1": {"nearest_atoms_Å": {"Se": [2.42, 2.43, 2.43, 2.43]}, "guest_off_its_site_Å": 0.02, "largest_move_of_a_host_atom_Å": 0.11, "the_cell's_moment_μB": 0, "highest_filled_orbital": {"eV": -0.2, "percent_on_the_guest": 1}, "lowest_empty_orbital": {"eV": 1.04, "percent_on_the_guest": 48}}, "0": {"nearest_atoms_Å": {"Se": [2.44, 2.44, 2.44, 2.44]}, "guest_off_its_site_Å": 0.01, "largest_move_of_a_host_atom_Å": 0.1, "the_cell's_moment_μB": 1, "moment_on_the_guest_μB": 0.5, "highest_filled_orbital": {"eV": 0.91, "percent_on_the_guest": 50}, "lowest_empty_orbital": {"eV": 1.61, "percent_on_the_guest": 33}}, "-1": {"nearest_atoms_Å": {"Se": [2.46, 2.48, 2.5, 2.51, 2.59]}, "guest_off_its_site_Å": 0.37, "largest_move_of_a_host_atom_Å": 1.26, "the_cell's_moment_μB": 0, "highest_filled_orbital": {"eV": 0.38, "percent_on_the_guest": 5}, "lowest_empty_orbital": {"eV": 1.29, "percent_on_the_guest": 46}}, "-2": {"nearest_atoms_Å": {"Se": [2.44, 2.5, 2.5, 2.54, 2.58]}, "guest_off_its_site_Å": 0.42, "largest_move_of_a_host_atom_Å": 1.22, "the_cell's_moment_μB": 1, "moment_on_the_guest_μB": 0.46, "highest_filled_orbital": {"eV": 1.11, "percent_on_the_guest": 46}, "lowest_empty_orbital": {"eV": 1.7, "percent_on_the_guest": 28}}}}, "HSE06": {"moments_and_shares": "Hirshfeld's and Voronoi's, in our DFT code", "nearest_atoms_of_the_replaced_atom_Å": {"Se": [2.36, 2.36, 2.36, 2.36]}, "by_charge": {"+1": {"nearest_atoms_Å": {"Se": [2.4, 2.4, 2.4, 2.4]}, "guest_off_its_site_Å": 0.02, "largest_move_of_a_host_atom_Å": 0.11, "the_cell's_moment_μB": 0, "highest_filled_orbital": {"eV": -0.23, "percent_on_the_guest": 1}, "lowest_empty_orbital": {"eV": 1.56, "percent_on_the_guest": 38}}, "0": {"nearest_atoms_Å": {"Se": [2.42, 2.42, 2.42, 2.43]}, "guest_off_its_site_Å": 0.01, "largest_move_of_a_host_atom_Å": 0.1, "the_cell's_moment_μB": 1, "moment_on_the_guest_μB": 0.62, "highest_filled_orbital": {"eV": 0.96, "percent_on_the_guest": 42}, "lowest_empty_orbital": {"eV": 2.23, "percent_on_the_guest": 27}}, "-1": {"nearest_atoms_Å": {"Se": [2.45, 2.47, 2.49, 2.49, 2.57]}, "guest_off_its_site_Å": 0.37, "largest_move_of_a_host_atom_Å": 1.29, "the_cell's_moment_μB": 0, "highest_filled_orbital": {"eV": 0.46, "percent_on_the_guest": 3}, "lowest_empty_orbital": {"eV": 1.82, "percent_on_the_guest": 36}}, "-2": {"nearest_atoms_Å": {"Se": [2.45, 2.5, 2.5, 2.55, 2.57]}, "guest_off_its_site_Å": 0.41, "largest_move_of_a_host_atom_Å": 1.26, "the_cell's_moment_μB": 1, "moment_on_the_guest_μB": 0.6, "highest_filled_orbital": {"eV": 1.18, "percent_on_the_guest": 41}, "lowest_empty_orbital": {"eV": 2.35, "percent_on_the_guest": 22}}}}, "DD-RSH-CAM": {"moments_and_shares": "Hirshfeld's and Voronoi's, in our DFT code", "nearest_atoms_of_the_replaced_atom_Å": {"Se": [2.36, 2.36, 2.36, 2.36]}, "by_charge": {"+1": {"nearest_atoms_Å": {"Se": [2.4, 2.4, 2.4, 2.4]}, "guest_off_its_site_Å": 0.02, "largest_move_of_a_host_atom_Å": 0.1, "the_cell's_moment_μB": 0, "highest_filled_orbital": {"eV": -0.23, "percent_on_the_guest": 1}, "lowest_empty_orbital": {"eV": 1.92, "percent_on_the_guest": 39}}, "0": {"nearest_atoms_Å": {"Se": [2.43, 2.42, 2.43, 2.43]}, "guest_off_its_site_Å": 0.01, "largest_move_of_a_host_atom_Å": 0.1, "the_cell's_moment_μB": 1, "moment_on_the_guest_μB": 0.66, "highest_filled_orbital": {"eV": 0.9, "percent_on_the_guest": 43}, "lowest_empty_orbital": {"eV": 2.65, "percent_on_the_guest": 26}}, "-2": {"nearest_atoms_Å": {"Se": [2.45, 2.49, 2.49, 2.55, 2.56]}, "guest_off_its_site_Å": 0.4, "largest_move_of_a_host_atom_Å": 1.27, "the_cell's_moment_μB": 1, "moment_on_the_guest_μB": 0.63, "highest_filled_orbital": {"eV": 1.16, "percent_on_the_guest": 42}, "lowest_empty_orbital": {"eV": 2.77, "percent_on_the_guest": 21}}}}}, "structure": {"host": {"relaxed_in": "r²SCAN+rVV10", "relaxed_by": "our DFT code", "cell": {"a": 5.793, "c": 9.642}, "sites": [["Ge", "4a", 0, 0, 0], ["Se", "8d", 0.2477, 0.25, 0.125]], "starting_structure": "a calculated one from the Materials Project"}, "defect_in_r²SCAN+rVV10": {"supercell_vectors_Å": [[-11.586, 0.0, 0.0], [0.0, -11.586, 0.0], [-5.793, -5.793, 9.642]], "the_16_nearest_atoms_from_the_guest_by_charge_Å": {"+1": [["Se", 1.53, -1.43, -1.22], ["Se", -1.49, 1.47, -1.23], ["Se", 1.45, 1.52, 1.21], ["Se", -1.47, -1.5, 1.21], ["Ge", 0.01, -2.97, 2.45], ["Ge", -0.03, 2.98, 2.46], ["Ge", -2.98, 0.01, -2.48], ["Ge", 2.98, 0.04, -2.48], ["Se", 1.42, -1.46, 3.6], ["Se", -1.47, -1.4, -3.63], ["Se", -1.42, 1.48, 3.62], ["Se", 1.46, 1.44, -3.64], ["Se", 1.44, -4.34, 1.18], ["Se", -4.35, -1.42, -1.2], ["Se", 4.34, -1.43, 1.2], ["Se", -1.44, -4.33, -1.23]], "0": [["Se", 1.47, 1.49, 1.24], ["Se", 1.49, -1.46, -1.27], ["Se", -1.49, 1.48, -1.24], ["Se", -1.48, -1.5, 1.24], ["Ge", -0.03, -2.99, 2.42], ["Ge", -2.98, 0.04, -2.45], ["Ge", 0.02, 2.99, 2.44], ["Ge", 2.99, -0.01, -2.44], ["Se", 1.42, -1.49, 3.57], ["Se", -1.49, -1.41, -3.6], ["Se", -1.42, 1.49, 3.59], ["Se", 1.49, 1.43, -3.6], ["Se", 4.35, -1.43, 1.22], ["Se", 1.43, 4.34, -1.25], ["Se", -4.34, 1.44, 1.24], ["Se", 1.43, -4.36, 1.17]], "-1": [["Se", 1.3, 1.47, 1.47], ["Se", 1.66, -1.81, -0.32], ["Se", -1.98, 1.38, -0.67], ["Se", -1.48, -1.51, 1.34], ["Se", 0.69, 0.74, -2.38], ["Ge", 2.7, -0.37, -1.9], ["Ge", -3.18, -0.04, -2.15], ["Ge", -0.2, 2.85, 2.7], ["Se", -1.66, -1.49, -3.28], ["Ge", -0.21, -3.04, 2.67], ["Se", 1.33, -1.57, 3.79], ["Se", -1.6, 1.35, 3.88], ["Se", 4.16, 1.27, -0.96], ["Se", 1.34, 4.27, -1.02], ["Se", -1.61, 4.26, 1.43], ["Se", -1.57, -4.45, -0.94]], "-2": [["Se", 1.29, 1.46, 1.46], ["Se", -1.49, -1.51, 1.32], ["Se", 1.64, -1.85, -0.35], ["Se", -1.95, 1.48, -0.68], ["Se", 0.73, 0.78, -2.35], ["Ge", 2.7, -0.39, -1.85], ["Ge", -3.19, 0.03, -2.02], ["Se", -1.67, -1.44, -3.17], ["Ge", -0.15, 2.86, 2.74], ["Ge", -0.25, -2.99, 2.72], ["Se", 1.32, -1.54, 3.83], ["Se", 4.14, 1.28, -0.89], ["Se", -1.63, 1.4, 3.89], ["Se", 1.33, 4.32, -0.98], ["Se", -1.58, -4.41, -0.88], ["Se", -1.6, 4.28, 1.5]]}}}, "notes": {"on all the methods": ["Charges from +1 to −5 were calculated, in a supercell of 48 atoms whose images lie 11.6 Å apart. There, at one mean-value k-point, away from Γ, VASP relaxed 106 defect structures with PBEsol, and then, with r²SCAN+rVV10, the best at each charge that the defect held. A relaxation stops, often at its first step in the second functional, once it is predicted to gain under 4 meV more in the first or 8 meV in the second (16 after its first step), and that gain is counted. One that runs out of steps may have up to 50 meV left. The size correction (after Kumagai and Oba) uses a static permittivity of 9.4 to 10.5 by axis. Of the structures in PBEsol, 68 began from random distortions, at charges of +1, 0, −1, −2, −3, −4 and −5, and seven of these came to no usable end. Where PBEsol left other forms near the best there, the lowest few were relaxed in r²SCAN+rVV10 too. Last, seven in PBEsol began from the best structure of a nearby charge. That stage, with its finds carried to nearby charges, lowered the first supercell's own state by 0.07 eV at −1, 0.07 eV at −2, 0.12 eV at −3, 0.18 eV at −4 and 0.15 eV at −5.", "Only the nearest neighbours are listed, so longer bonds may be left out.", "Every value leaves out spin–orbit coupling, which in r²SCAN+rVV10 narrows the host's gap by 0.06 eV (4%). It is strong in the 5d shell of Ta, so any level or spin that involves that shell is less sure.", "The host was relaxed with its symmetry kept. On a coarser k-mesh that both codes took, VASP's gap with the supercell's PAW files differs from our DFT code's in HSE06 by +0.000 eV (+0.0%), and in DD-RSH-CAM by −0.019 eV (−0.7%).", "DD-RSH-CAM's share of exact exchange comes from the electronic permittivity in r²SCAN, and wasn't made self-consistent. Fitted to the screening in the random-phase approximation on r²SCAN's bands, its inverse range is 1.19 Å⁻¹.", "The search can still miss a lower structure. In 91 settled defects of a random sample, twelve further random starting structures at each charge that they held lowered the least energy at some Fermi level by over 0.1 eV in 11, in r²SCAN's first supercell. The median of those falls was 0.4 eV (17% of the gap), and the largest 1.9 eV. Counting unstable charges too, 27 of 424 states fell by over 0.1 eV. This record's values include no such further random structures.", "At a charge of −1, −2, −3, −4 and −5, the stage with random starts replaced the search's earlier state, for a gain of under 0.5 eV. That earlier state didn't go on to any larger supercell or hybrid, where it could be the lower. ", "To scale any error here, 0.1 eV is 4.2% of this crystal's gap in HSE06. The tests and other runs of ours that the methods' notes cite mostly used earlier builds of the programs."], "on r²SCAN+rVV10": ["Aligned by the mean electrostatic potential, HSE06's valence-band top lies 0.28 eV below r²SCAN+rVV10's, and its conduction-band bottom 0.29 eV above r²SCAN+rVV10's, whose gap is 1.80 eV with the supercell's settings. Unless it is said below, a deep level stays put while those edges move, so its depth changes by that edge's shift.", "With r²SCAN+rVV10, VASP also relaxed the states that are stable or nearly so in a larger supercell, of 96 atoms whose images lie 15.1 Å apart, and corrected them likewise. That changed their energies by −0.03 eV at +1, −0.04 eV at 0, +0.03 eV at −1, −0.07 eV at −2, +0.08 eV at −3, +0.27 eV at −4 and +0.24 eV at −5. The results include those changes, while the structures and the relaxation that follows a capture are the first cell's. Any other charge takes the change of the nearest one that was repeated. Counting from the valence-band top, the first cell alone gave (+1/0) at 1.11 eV; (0/−1) at 1.52 eV; (−1/−2) at 1.91 eV; (−2/−4) at 2.37 eV. A still larger cell might move (−1/−2) by up to as much again, either way.", "At a charge of +1, it has 4 Se at 2.43 Å, where Ge had 4 Se at 2.37 Å. At a charge of 0, with one unpaired electron and 59% of the atoms' spin on one Ta, it has 4 Se at 2.44 Å, where Ge had 4 Se at 2.37 Å. At a charge of −1, it has 5 Se at 2.46 to 2.59 Å, where Ge had 4 Se at 2.37 Å, and lies 0.4 Å off the site, and one Se atom has moved 1.3 Å towards the defect's site. At a charge of −2, with one unpaired electron and 60% of the atoms' spin on one Ta, it has 5 Se at 2.44 to 2.58 Å, where Ge had 4 Se at 2.37 Å, and lies 0.4 Å off the site, and one Se atom has moved 1.2 Å towards the defect's site.", "At a charge of −5 it or the atoms near it can rearrange, but the best such structure that was found misses being stable by 0.54 eV where it comes nearest: it has 5 Se at 2.35 to 2.67 Å, where Ge had 4 Se at 2.37 Å, and lies 0.5 Å off the site, and 2 Se atoms have moved 1.0 to 1.2 Å towards the defect's site, and two Se have formed a bond of 2.73 Å.", "At a charge of +1 the defect can capture an electron from the conduction-band bottom, which frees 1.28 eV. The atoms then move, by 1.8 amu^½ Å in mass-weighted distance, and give 0.14 eV to phonons, so the emission peaks at 1.14 eV. Of that relaxation, 0.07 eV is the correction for the cell's size, mostly for the ions' polarisation beyond it. The motion and its forces are only those within the cell. They relax too little within the cell for the phonons' energy to be told from noise, but by a classical estimate the band is 0.20 eV wide at half its height at 300 K. As it came, that energy is 27 meV, for a Huang–Rhys factor of 5.3, which is only for information. The two states' parabolas cross 2.3 eV up, which is the classical barrier to capture without light. Any error in HSE06's gap passes into these energies. This isn't the light of a transition within Ta's own d or f shells, which wasn't calculated. With so little relaxation the barrier can't be told from noise either. In our tests of an earlier version of this method in GaN, emission peaks were 0.15 to 0.9 eV too low, or 4 to 26% of its gap.", "At a charge of −5 at least one starting structure didn't settle, or moved atoms too far out for this cell, and is left out. Where Ta has a partly filled d or f shell, its levels are less sure, since r²SCAN misplaces such a shell.", "The size correction reaches 2.9 eV in the first supercell, so the energy at a charge of −4 and −5 is less sure. The charge −1 is stable by only 0.11 eV, which is within this method's error, so it may not be stable at all.", "The chemical potentials rest on energies at 0 K in r²SCAN+rVV10, by our DFT code, of the elements, the host and any competing phases, each relaxed within its symmetry and searched for lower magnetic states in small cells. Those phases were picked from lists of known and predicted crystals by earlier calculations and learned potentials' estimates, so one may have been missed. Unmeasured cells that seem to be only the host with a little of the guest weren't counted.", "The formation energy depends only on the difference between the two chemical potentials, and other pairs may give the same."], "on HSE06": ["Our DFT code then relaxed the perfect cell and eight of the defect's structures in HSE06, on the same lattice but without dispersion forces. The perfect cell's atoms moved by up to 0.02 Å, which gained 0.05 eV, and the defect's structures were given the same moves beforehand. The valence-band top and the gap of 2.44 eV are HSE06's by our DFT code for the crystal's own cell, whose atoms were relaxed likewise, but on a k-mesh and with its symmetry kept. That widened the gap by 0.07 eV.", "At each structure's end our DFT code searched for a lower electronic state, with the net spin free. The atoms were held in that search, so it can miss a state that is lower only once they have moved. For the states that count it found none more than 0.03 eV lower.", "With r²SCAN+rVV10, VASP also relaxed the states that are stable or nearly so in a larger supercell, of 96 atoms whose images lie 15.1 Å apart, and corrected them likewise. That changed their energies by −0.03 eV at +1, −0.04 eV at 0, +0.03 eV at −1, −0.07 eV at −2, +0.08 eV at −3, +0.27 eV at −4 and +0.24 eV at −5. HSE06 wasn't run in that cell, and its energies at those charges are given the same changes. A still larger cell might move a level by up to as much again, either way. Any other charge takes the change of the nearest one that was repeated.", "As the Fermi level rises through the gap, the defect's charge goes from +1 to 0, then −1, then −2. (+1/0) lies 1.09 eV above the valence-band top and 1.36 eV below the conduction-band bottom. (0/−1) lies 1.70 eV above the valence-band top and 0.74 eV below the conduction-band bottom. (−1/−2) lies 1.85 eV above the valence-band top and 0.60 eV below the conduction-band bottom.", "Counting from the valence-band top, the study from r²SCAN+rVV10's energies, in HSE06's gap of 2.38 eV on r²SCAN's structure, has (+1/0) at 1.09 eV; (0/−1) at 1.59 eV; (−1/−2) at 1.81 eV.", "At a charge of +1, it has 4 Se at 2.40 Å, where Ge had 4 Se at 2.36 Å. At a charge of 0, with one unpaired electron and 62% of the atoms' spin on one Ta, it has 4 Se at 2.42 Å, where Ge had 4 Se at 2.36 Å. At a charge of −1, it has 5 Se at 2.45 to 2.57 Å, where Ge had 4 Se at 2.36 Å, and lies 0.4 Å off the site, and one Se atom has moved 1.3 Å towards the defect's site. At a charge of −2, with one unpaired electron and 60% of the atoms' spin on one Ta, it has 5 Se at 2.45 to 2.57 Å, where Ge had 4 Se at 2.36 Å, and lies 0.4 Å off the site, and one Se atom has moved 1.3 Å towards the defect's site.", "At a charge of −5 it can rearrange, but the best such structure that was found misses being stable by 0.76 eV where it comes nearest: it has 5 Se at 2.33 to 2.66 Å, where Ge had 4 Se at 2.36 Å, and lies 0.5 Å off the site, and 2 Se atoms have moved 1.1 to 1.3 Å towards the defect's site, and two Se have formed a bond of 2.70 Å.", "The defect's own relaxation in HSE06 gained 0.01 eV at +1, 0.01 eV at 0, 0.01 eV at −1, 0.02 eV at −2, 0.03 eV at −3, 0.04 eV at −4 and 0.04 eV at −5.", "At a charge of +1 the defect can capture an electron from the conduction-band bottom, which frees 1.36 eV. The atoms then move, by 1.9 amu^½ Å in mass-weighted distance, and give 0.17 eV to phonons, so the emission peaks at 1.19 eV. Of that relaxation, 0.07 eV is the correction for the cell's size, mostly for the ions' polarisation beyond it. The motion and its forces are only those within the cell. By the forces that set off that motion, the phonons' mean energy is 28 meV, and so the Huang–Rhys factor is 6.1. That makes the band 0.16 eV wide at half its height in the cold, and 0.23 eV at 300 K. The two states' parabolas cross 2.1 eV up, which is the classical barrier to capture without light. Any error in HSE06's gap passes into these energies. Stiff modes rule the phonons' mean energy, so the Huang–Rhys factor is a lower bound. This isn't the light of a transition within Ta's own d or f shells, which wasn't calculated. This hybrid's light, as it's calculated here, wasn't checked against measurement.", "At a charge of −5 at least one starting structure didn't settle, or moved atoms too far out for this cell, and is left out. Where Ta has a partly filled d or f shell, its levels are less sure, since its starting structures and spins come from semilocal functionals, and a hybrid too can misplace such a shell.", "The charge −1 is stable by only 0.08 eV, which is within this method's error, so it may not be stable at all. HSE06 often makes so wide a gap too narrow, by a few tenths of an eV or, in the widest, by over 2 eV, so levels may lie further from one edge or both than is given, and one just inside the true gap may be missed."], "on DD-RSH-CAM": ["Our DFT code then relaxed the perfect cell and eight of the defect's structures in DD-RSH-CAM, on the same lattice but without dispersion forces. The perfect cell's atoms moved by up to 0.02 Å, which gained 0.07 eV, and the defect's structures were given the same moves beforehand. The valence-band top and the gap of 2.85 eV are DD-RSH-CAM's by our DFT code for the crystal's own cell, whose atoms were relaxed likewise, but on a k-mesh and with its symmetry kept. That widened the gap by 0.09 eV. DD-RSH-CAM's share of exact exchange falls from 100% at short range to 14% at long range, which is the inverse of the crystal's electronic permittivity, and is half way between at 0.4 Å.", "At each structure's end our DFT code searched for a lower electronic state, with the net spin free. The atoms were held in that search, so it can miss a state that is lower only once they have moved. For the states that count it found none more than 0.03 eV lower.", "With r²SCAN+rVV10, VASP also relaxed the states that are stable or nearly so in a larger supercell, of 96 atoms whose images lie 15.1 Å apart, and corrected them likewise. That changed their energies by −0.03 eV at +1, −0.04 eV at 0, +0.03 eV at −1, −0.07 eV at −2, +0.08 eV at −3, +0.27 eV at −4 and +0.24 eV at −5. DD-RSH-CAM wasn't run in that cell, and its energies at those charges are given the same changes. A still larger cell might move a level by up to as much again, either way. Any other charge takes the change of the nearest one that was repeated.", "As the Fermi level rises through the gap, the defect's charge goes from +1 to 0, then −2. (+1/0) lies 1.25 eV above the valence-band top and 1.61 eV below the conduction-band bottom. (0/−2) lies 2.03 eV above the valence-band top and 0.82 eV below the conduction-band bottom. It takes more than one electron at once, but there the charge −1 lies 0.00 eV higher, so near that a negative U isn't shown.", "Counting from the valence-band top, the study from r²SCAN+rVV10's energies, in HSE06's gap of 2.4 eV, has (+1/0) at 1.09 eV; (0/−1) at 1.59 eV; (−1/−2) at 1.81 eV. That puts (+1/0) 1.28 eV, (0/−1) 0.79 eV and (−1/−2) 0.56 eV below HSE06's conduction-band bottom.", "At a charge of +1, it has 4 Se at 2.40 Å, where Ge had 4 Se at 2.36 Å. At a charge of 0, with one unpaired electron and 66% of the atoms' spin on one Ta, it has 4 Se at 2.43 Å, where Ge had 4 Se at 2.36 Å. At a charge of −2, with one unpaired electron and 62% of the atoms' spin on one Ta, it has 5 Se at 2.45 to 2.56 Å, where Ge had 4 Se at 2.36 Å, and lies 0.4 Å off the site, and one Se atom has moved 1.3 Å towards the defect's site.", "At a charge of −5 it can rearrange, but the best such structure that was found misses being stable by 0.39 eV where it comes nearest: it has 5 Se at 2.33 to 2.66 Å, where Ge had 4 Se at 2.36 Å, and lies 0.5 Å off the site, and 2 Se atoms have moved 1.1 to 1.3 Å towards the defect's site, and two Se have formed a bond of 2.70 Å.", "The defect's own relaxation in DD-RSH-CAM gained 0.01 eV at +1, 0.01 eV at 0, 0.01 eV at −1, 0.03 eV at −2, 0.03 eV at −3, 0.06 eV at −4 and 0.04 eV at −5.", "At a charge of +1 the defect can capture an electron from the conduction-band bottom, which frees 1.61 eV. The atoms then move, by 2.0 amu^½ Å in mass-weighted distance, and give 0.18 eV to phonons, so the emission peaks at 1.43 eV. Of that relaxation, 0.07 eV is the correction for the cell's size, mostly for the ions' polarisation beyond it. The motion and its forces are only those within the cell. By the forces that set off that motion, the phonons' mean energy is 29 meV, and so the Huang–Rhys factor is 6.2. That makes the band 0.17 eV wide at half its height in the cold, and 0.24 eV at 300 K. The two states' parabolas cross 2.9 eV up, which is the classical barrier to capture without light. Any error in DD-RSH-CAM's gap passes into these energies. Stiff modes rule the phonons' mean energy, so the Huang–Rhys factor is a lower bound. This isn't the light of a transition within Ta's own d or f shells, which wasn't calculated. This hybrid's light, as it's calculated here, wasn't checked against measurement.", "At a charge of −5 at least one starting structure didn't settle, or moved atoms too far out for this cell, and is left out. Where Ta has a partly filled d or f shell, its levels are less sure, since its starting structures and spins come from semilocal functionals, and a hybrid too can misplace such a shell."]}, "run_times": ["HSE06 single point, with a search for lower states, in our DFT code, 2 runs (48 atoms): 146 to 346 s each on 8 vCPUs (AMD EPYC).", "HSE06 relaxation, with a search for lower states, in our DFT code, 9 runs (48 atoms): 101 to 1,556 s each on 8 vCPUs (AMD EPYC, Intel Xeon).", "HSE06 band edges of the host in our DFT code (6 atoms): 10 s on 16 vCPUs (AMD EPYC).", "HSE06 relaxation of the host's own cell in our DFT code (6 atoms): 11 s on 8 vCPUs (AMD EPYC).", "HSE06 band edges of the host in our DFT code (6 atoms): 81 s on 8 vCPUs (Intel Xeon).", "DD-RSH-CAM single point, with a search for lower states, in our DFT code, 2 runs (48 atoms): 196 to 693 s each on 8 vCPUs (AMD EPYC, Intel Xeon).", "DD-RSH-CAM relaxation, with a search for lower states, in our DFT code, 9 runs (48 atoms): 168 to 2,552 s each on 8 vCPUs (AMD EPYC, Intel Xeon).", "DD-RSH-CAM band edges of the host in our DFT code (6 atoms): 13 s on 16 vCPUs (AMD EPYC).", "DD-RSH-CAM relaxation of the host's own cell in our DFT code (6 atoms): 17 s on 8 vCPUs (AMD EPYC).", "DD-RSH-CAM band edges of the host in our DFT code (6 atoms): 32 s on 8 vCPUs (Intel Xeon).", "HSE06 single point of a reference in our DFT code, 2 runs (1 to 2 atoms): 13 to 16 s each on 8 vCPUs (AMD EPYC).", "r²SCAN+rVV10 single point, with a search for lower states, in our DFT code, 5 runs (48 atoms): 45 to 127 s each on 8 vCPUs (AMD EPYC, Intel Xeon).", "r²SCAN+rVV10 single point of a reference in our DFT code, 2 runs (1 to 2 atoms): 3 to 7 s each on 8 vCPUs (AMD EPYC, Intel Xeon).", "G₀W₀ of the host in our DFT code (6 atoms): 13 s on 16 vCPUs (AMD EPYC).", "G₀W₀ of a doped supercell in our DFT code, 2 runs (48 atoms): 99 to 194 s each on 16 vCPUs (Intel Xeon)."]}